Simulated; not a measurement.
{"formula": "LiCd2IO6", "space_group": "R-3", "property": "refractive index and optical absorption", "method": {"name": "r²SCAN by independent particles, moved to HSE06's gap, without excitons, local fields, phonons or spin–orbit coupling", "program": "dft", "known_error": "In our tests on 54 crystals with direct gaps over 1.2 eV, it missed the refractive index measured below the gap by 3% on average, while Abbe numbers were about a quarter too high, and absorption near the edge was often only half the measured."}, "notes": ["If p, d or f levels of I form a band edge, spin–orbit coupling mixes them, which can brighten a weak or forbidden transition, though not one that parity forbids.", "The onsets share the error of HSE06's gap. In our tests on 31 oxides and halides of Zn, Cd, Ga, In, Ge, Sn or Sb, HSE06's gap was nearly always narrower than the measured one, by 0.55 eV on average.", "The remaining notes are on the crystal's structure and ground state.", "The gap of an oxide of Zn, Cd, In or tetravalent Sn in r²SCAN is often half the real one."], "values": {"refractive_index_at_long_wavelengths": 1.94, "electronic_permittivity": 3.78, "refractive_index_at_589_nm": 1.98, "refractive_index_at_589_nm_by_polarisation": {"across c": 1.99, "along c": 1.97}, "birefringence_at_long_wavelengths": 0.015, "birefringence_at_589_nm": 0.015, "abbe_number": 34, "onset_of_direct_absorption_at_1_per_μm_eV": 4.31, "onset_above_band_gap_eV": 0.95, "onset_of_direct_absorption_at_10_per_μm_eV": 4.72, "direct_absorption_at_589_nm_per_μm": 0, "efficiency_of_an_ideal_solar_cell_0.5_μm_thick_by_direct_absorption_percent": 0.1}, "structure": {"cell": {"a": 5.468, "c": 13.473}, "sites": [["Li", "3a", 0, 0, 0], ["Cd", "6c", 0, 0, 0.2585], ["I", "3b", 0, 0, 0.5], ["O", "18f", 0.0304, 0.4159, 0.2478]], "relaxed_in": "r²SCAN", "starting_structure": "a calculated one from the Alexandria database"}, "ground_state": {"method": "r²SCAN", "program": "dft", "energy_above_hull_meV_per_atom": 0, "magnetic_order": "none"}, "notes_on_the_results": {"notes": ["Every transition is moved up by 1.10 eV, which makes the least direct gap 3.36 eV, as in HSE06. That is also its band gap.", "The transition across r²SCAN's least direct gap, at Γ, is forbidden or nearly so: its Kane energy 2|p|²/m is under 0.01 eV. The first transition at that point whose mean Kane energy is 1 eV or more lies 0.96 eV higher.", "Direct absorption that is under 1 per μm, but can still matter in a thick piece, begins at the least direct gap of 3.36 eV.", "The polarisations' onsets lie close together: their spread, from where one reaches 1 per μm to where all do, is 0.02 eV.", "Up to 10 eV, the mean ε₂, smoothed by 0.1 eV, has peaks of 2.3 at 6.0 eV, 2.3 at 7.6 eV and 4.6 at 9.6 eV."]}, "run_times": {"this_property": ["HSE06 single point with band energies (10 atoms, 98 k-points, bands at 2 k-points): 15 s on 16 vCPUs (Intel Xeon).", "r²SCAN single point with independent-particle optics (10 atoms, 5×5×5 k-mesh, 76 bands, k·p interpolation between the k-points): 28 s on 4 vCPUs (Intel Xeon).", "r²SCAN single point with independent-particle optics (10 atoms, 5×5×5 k-mesh, 1 k-point for the optics, 15 empty bands): 9 s on 4 vCPUs (Intel Xeon).", "Together these used 6.5 vCPU-minutes."]}}